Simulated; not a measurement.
{"formula": "MnPd", "space_group": "P4/mmm", "property": "magnetic ground state among collinear orders", "method": {"name": "r²SCAN", "program": "dft", "known_error": "On metals of V to Ni other than oxides and halides in our tests, it told rightly whether a magnet has a net moment or is an antiferromagnet in 82 of 96, made strong magnets' net moments 14% too large on average, and gave moments to 13 of 22 that have no magnetic order."}, "notes": ["The moments are spins alone, and a site's is that within a sphere whose radius is about 0.4 of its atom's shortest bond.", "r²SCAN can give a metal moments that are too large, or that the real one lacks, and can choose the wrong order.", "r²SCAN's large moments on Mn made several metals' volumes over 5% too large in our tests."], "caution": "Some of these results are doubtful; see the notes after them.", "structure": {"cell": {"a": 2.847, "c": 3.626}, "sites": [["Mn", "1a", 0, 0, 0], ["Pd", "1d", 0.5, 0.5, 0.5]], "relaxed_in": "r²SCAN", "starting_structure": "a calculated one from the Materials Project"}, "values": {"magnetic_order": "antiferromagnetic", "kind_of_order_is_decided_in_this_method": true, "net_moment_μB_per_formula_unit": 0.0, "site_moments_μB": {"Mn": [4.12, -4.12]}, "list_of_orders": [{"order": "spins opposed in all of the Mn–Mn pairs at 3.11 Å", "energy_meV_per_magnetic_atom": -12.9}, {"order": "parallel spins", "energy_meV_per_magnetic_atom": 0}, {"order": "the ground state's order (spins opposed in 2/3 of the Mn–Mn pairs at 3.11 Å)", "energy_meV_per_magnetic_atom": 0.7}, {"order": "spins opposed in half of the Mn–Mn pairs at 3.11 Å", "energy_meV_per_magnetic_atom": 1.0}]}, "measured": ["The measured magnetic order is antiferromagnetic (quoted by Yadav et al., arXiv:2412.04207, 2024).", "A real order can be non-collinear, or repeat over a longer distance than any of the few arrangements that are calculated."], "ground_state": {"method": "r²SCAN", "program": "dft", "energy_above_hull_meV_per_atom": 0}, "notes_on_the_results": {"notes": ["By their coarse meshes of k-points, the list's energies can be several meV off.", "The crystal's relaxation began in space group Pm-3m with 2 atoms in the primitive cell, and didn't keep that symmetry.", "Spins are opposed in all of the Mn–Mn pairs at 2.85 Å and in none at 3.63 Å. The spins form alternating (110) layers, 2.0 Å apart.", "This is the lowest state found from six collinear starts. The list's distances and energies, per Mn, are from rougher runs with fewer k-points, on the structure relaxed from parallel spins. With the two compared states relaxed and with the full k-points, this state lies 170 meV per Mn below parallel spins. The order that is lowest in the list ends 158 meV per Mn above this one. The list leaves out further states, from +13.1 up.", "This order ends lower than in the list, after a relaxation that strains the crystal by up to 15.3%."]}}